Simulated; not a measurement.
{"material": "amorphous SiO₂/largely crystalline HfO₂ with an oxide layer of 50% Ac and 50% Tl, at 3.6×10¹⁴ cations/cm²", "family": "thinner and thicker dipole layers between amorphous silica and largely crystalline hafnia", "design": {"dopant": "Ac", "codopant": "Tl", "share": 50, "cations": 4}, "added_cations_1e14_per_cm2": {"Ac": 1.81, "Tl": 1.81}, "method": "Learned potentials made this structure. NEP89 quenched the two films, and PET-MAD relaxed them, and then, with every mass set to 25 u, melted the middle of the stack at 5000 K, held it at 3200 K for 4.5 ps, cooled it to 1400 K in 9 ps and then to 100 K, and relaxed it. r²SCAN at 500 eV (PAW, Γ point, dipole correction) then relaxed it for up to 12 steps, towards 0.12 eV/Å. Atoms tagged 0 stayed where the potentials put them, and those tagged 2 moved as one body. The undoped stacks' and crystalline oxides' values were calculated beforehand in the DFT code, with the same PAW files. A threshold shift is the vacuum step of a blank, which is the same stack with a layer of HfO₂, less this stack's. The blank's layer has as many cations as this one. What HSE06 adds to the blank is taken from a blank with eight. No cell was tested for whether bonds still join the silica to the hafnia.", "check_against_measurements": "At this dose the method failed its check. With La, Al and Y, mean shifts from the blank were 0.165 V off, where predicting no shift gives 0.166, though the three came out in the measured order. From the stack with no layer, which wasn't the check's zero, they were 0.05 V off. The measured values were interpolated or scaled from other doses, and the other elements and quantities are unchecked at this one. No measured shift was compared for Ac. No measured shift was compared for Tl.", "limits": "There is no silicon channel, gate metal or fixed charge, and the layer was put at the interface by hand. The potentials have no explicit long-range electrostatics. PET-MAD's energies favour large dipoles more than r²SCAN's do, so it probably exaggerates differences between layers. The slab's free faces can set its gap. The melt's height is fixed by an assumed volume for each oxide, which the added thickness mostly repeats.", "note": "This is one small glass. Its step scatters from glass to glass by 0.6 to 1.2 V, depending on the layer, so only the mean of many is a prediction. A state's shares are as the DFT code divides it among the atoms, and another division would give other shares.", "zero_of_the_shifts": "The blank only adds HfO₂ to HfO₂, which should shift nothing, yet its vacuum step lies 0.21 ± 0.05 V from that of the stack with no layer, for an unknown cause. So the zero of these shifts is unsure by about that much, and those from the blank were mostly more negative than the measured ones.", "threshold_shift_of_all_cells_V": {"mean": -0.551, "standard_error": 0.073, "cells": 127, "mean_from_the_stack_with_no_layer": -0.332}, "r2SCAN": {"vacuum_step_hafnia_less_silica_eV": -0.809, "slab_gap_eV": 3.641, "highest_filled_state_shares": {"O": 0.93, "Si": 0.0, "Hf": 0.05, "Ac": 0.0, "Tl": 0.02}, "lowest_empty_state_shares": {"O": 0.36, "Si": 0.0, "Hf": 0.1, "Ac": 0.09, "Tl": 0.45}, "threshold_shift_V": -1.009, "largest_force_left_eV_per_angstrom": 0.796, "dopants": {"Ac": {"effective_coordination_number": 5.1, "oxygen_bond_angstrom": 2.528, "share_of_its_oxygens_on_Si": 0.18, "share_of_its_oxygens_on_Hf": 0.91}, "Tl": {"effective_coordination_number": 3.9, "oxygen_bond_angstrom": 2.649, "share_of_its_oxygens_on_Si": 0.0, "share_of_its_oxygens_on_Hf": 1.0}}, "Si_O_Si_bridges": 46, "oxygens_on_one_Si": 4, "O_O_bonds": 0}, "structure_from_the_learned_potentials": {"cell_angstrom": [10.5, 10.5, 28.0], "elements": "O O O Si O O Si Si O O O O O O Si O O Si Si O O O Si O O Si Si Si Si O O O Si Si O O O O O O O O O Si O Si O O O O O O Si Si Si O Si O Si O Si O O Si O Si Si O O O O O O O Hf Hf O O O Hf O O O Hf O Hf Hf O O O O Hf O Hf O O Hf O Hf O Hf O O Hf O Hf O O O O O O Hf O O O O Hf Hf Hf O O O O O Hf O Hf O O O Hf Hf Hf O O Hf O Hf O O O O O O Ac Tl O O Ac O Tl", "tags": "01010100010011000111100111110000001010000111001100110011100000001111001121211112211112222111111121111222212212222111221122211112121121122122112111111111", "positions_angstrom": [[1.491, 1.993, 8.682], [2.168, 4.219, 10.01], [9.067, 2.102, 5.176], [5.111, 8.675, 11.704], [9.126, 8.83, 7.334], [3.188, 3.584, 12.328], [10.117, 4.784, 8.058], [3.852, 3.66, 6.345], [1.049, 8.034, 7.401], [5.059, 8.652, 10.05], [8.272, 7.332, 5.334], [5.706, 0.946, 7.903], [7.291, 2.276, 9.512], [0.433, 10.171, 8.494], [5.2, 6.271, 6.96], [8.322, 10.027, 5.139], [3.523, 3.583, 7.905], [0.88, 0.718, 9.584], [2.047, 4.59, 11.57], [2.666, 5.977, 12.011], [9.017, 9.271, 11.73], [2.605, 4.09, 5.433], [10.39, 8.672, 8.336], [1.91, 10.46, 10.632], [9.378, 6.491, 11.705], [7.367, 2.692, 11.071], [8.674, 0.168, 10.95], [9.624, 4.929, 11.219], [1.323, 4.971, 5.808], [8.034, 4.657, 5.53], [4.728, 7.453, 5.954], [4.507, 6.543, 8.407], [7.152, 0.854, 8.654], [3.943, 8.838, 6.25], [2.58, 7.906, 9.928], [4.949, 4.838, 6.256], [9.969, 4.852, 9.643], [9.481, 3.463, 7.354], [6.614, 1.457, 5.458], [8.233, 0.871, 7.435], [0.058, 4.29, 5.068], [7.665, 10.252, 9.727], [4.176, 1.379, 12.848], [3.966, 7.947, 9.064], [1.112, 4.947, 7.436], [1.286, 8.006, 5.788], [10.019, 0.985, 10.47], [3.742, 2.18, 10.182], [4.82, 10.1, 5.823], [6.773, 6.34, 7.221], [8.32, 3.961, 11.434], [10.033, 7.936, 9.698], [9.26, 3.594, 5.737], [5.319, 1.043, 6.313], [2.734, 2.979, 9.146], [5.472, 7.152, 12.133], [4.286, 2.488, 11.678], [9.29, 6.03, 7.419], [9.034, 8.709, 5.709], [0.013, 8.662, 5.06], [8.076, 6.075, 6.337], [2.578, 8.879, 5.4], [1.52, 6.485, 5.311], [8.101, 0.973, 5.812], [6.036, 9.726, 12.426], [2.23, 8.916, 11.152], [9.933, 7.969, 11.306], [0.904, 8.325, 11.907], [3.565, 8.89, 7.829], [4.25, 2.17, 5.917], [2.081, 10.094, 14.343], [7.908, 1.319, 11.854], [6.887, 5.414, 22.234], [6.836, 7.501, 18.237], [4.174, 5.652, 22.334], [0.469, 5.281, 18.174], [9.338, 10.121, 17.691], [2.882, 8.46, 16.756], [0.414, 4.918, 16.169], [4.291, 1.749, 22.373], [8.198, 0.3, 22.376], [0.393, 2.18, 16.828], [4.3, 1.716, 18.132], [9.412, 6.516, 15.62], [1.92, 3.78, 18.737], [6.956, 7.342, 21.547], [1.392, 3.608, 20.764], [5.253, 7.364, 22.766], [10.472, 3.532, 22.353], [8.297, 8.193, 15.698], [8.178, 2.115, 17.163], [10.078, 3.224, 15.206], [6.245, 10.073, 16.252], [2.326, 8.211, 14.986], [8.306, 1.493, 19.98], [7.481, 5.444, 16.411], [9.549, 9.122, 22.169], [9.004, 4.897, 14.437], [2.384, 2.117, 17.64], [3.699, 6.858, 14.568], [9.582, 1.446, 18.315], [8.015, 8.1, 22.94], [8.302, 6.224, 20.402], [9.165, 5.151, 21.927], [5.682, 1.998, 20.94], [2.469, 1.453, 14.037], [2.705, 2.158, 21.291], [4.885, 5.439, 20.519], [1.864, 0.538, 18.664], [2.32, 5.064, 21.77], [2.969, 0.041, 22.533], [8.474, 9.055, 20.458], [6.376, 3.92, 20.785], [1.765, 6.614, 19.067], [3.25, 9.491, 20.278], [5.923, 2.696, 15.957], [10.248, 6.811, 22.413], [4.164, 8.978, 22.003], [4.388, 5.887, 13.093], [7.083, 4.077, 15.03], [4.622, 3.699, 22.848], [5.482, 0.059, 22.493], [8.01, 3.339, 21.832], [5.712, 4.614, 13.776], [9.564, 6.716, 17.661], [7.617, 9.117, 17.39], [9.313, 4.222, 18.467], [9.376, 1.843, 21.71], [0.456, 7.597, 14.945], [0.197, 0.394, 22.32], [3.503, 8.938, 12.153], [6.304, 2.1, 17.834], [6.818, 0.159, 20.867], [7.889, 5.714, 18.378], [6.591, 3.954, 18.809], [2.868, 7.392, 22.229], [1.678, 0.262, 20.8], [8.276, 2.465, 14.527], [1.284, 6.869, 21.022], [5.789, 8.813, 20.6], [0.295, 1.893, 20.149], [0.111, 5.185, 20.384], [0.826, 8.838, 21.136], [6.507, 0.183, 18.724], [3.053, 1.984, 15.749], [4.229, 9.66, 18.2], [4.042, 5.873, 18.089], [0.48, 4.421, 11.976], [5.842, 2.959, 11.6], [6.417, 0.72, 14.219], [0.784, 2.436, 13.906], [9.823, 9.989, 14.858]]}, "structure_after_r2SCAN": {"cell_angstrom": [10.5, 10.5, 28.0], "elements": "O O O Si O O Si Si O O O O O O Si O O Si Si O O O Si O O Si Si Si Si O O O Si Si O O O O O O O O O Si O Si O O O O O O Si Si Si O Si O Si O Si O O Si O Si Si O O O O O O O Hf Hf O O O Hf O O O Hf O Hf Hf O O O O Hf O Hf O O Hf O Hf O Hf O O Hf O Hf O O O O O O Hf O O O O Hf Hf Hf O O O O O Hf O Hf O O O Hf Hf Hf O O Hf O Hf O O O O O O Ac Tl O O Ac O Tl", "tags": "01010100010011000111100111110000001010000111001100110011100000001111001121211112211112222111111121111222212212222111221122211112121121122122112111111111", "positions_angstrom": [[1.491, 1.993, 8.682], [2.15, 4.209, 10.013], [9.067, 2.102, 5.176], [5.131, 8.708, 11.658], [9.126, 8.83, 7.334], [2.892, 3.317, 12.306], [10.117, 4.784, 8.058], [3.852, 3.66, 6.345], [1.049, 8.034, 7.401], [5.073, 8.648, 10.009], [8.272, 7.332, 5.334], [5.706, 0.946, 7.903], [7.213, 2.266, 9.538], [0.407, 10.186, 8.452], [5.2, 6.271, 6.96], [8.322, 10.027, 5.139], [3.523, 3.583, 7.905], [0.864, 0.711, 9.561], [1.958, 4.501, 11.588], [2.656, 5.843, 12.078], [9.043, 9.289, 11.729], [2.605, 4.09, 5.433], [10.39, 8.672, 8.336], [1.89, 10.41, 10.577], [9.282, 6.499, 11.658], [7.284, 2.667, 11.112], [8.67, 0.187, 10.972], [9.528, 4.936, 11.195], [1.323, 4.971, 5.808], [8.034, 4.657, 5.53], [4.728, 7.453, 5.954], [4.507, 6.543, 8.407], [7.152, 0.854, 8.654], [3.943, 8.838, 6.25], [2.581, 7.868, 9.923], [4.949, 4.838, 6.256], [9.922, 4.837, 9.63], [9.481, 3.463, 7.354], [6.614, 1.457, 5.458], [8.233, 0.871, 7.435], [0.058, 4.29, 5.068], [7.694, 10.258, 9.717], [4.088, 1.341, 12.963], [3.959, 7.94, 9.062], [1.112, 4.947, 7.436], [1.286, 8.006, 5.788], [10.02, 0.994, 10.458], [3.746, 2.157, 10.2], [4.82, 10.1, 5.823], [6.773, 6.34, 7.221], [8.22, 3.977, 11.404], [10.043, 7.951, 9.698], [9.26, 3.594, 5.737], [5.319, 1.043, 6.313], [2.745, 2.968, 9.164], [5.506, 7.216, 12.168], [4.21, 2.394, 11.756], [9.29, 6.03, 7.419], [9.034, 8.709, 5.709], [0.013, 8.662, 5.06], [8.076, 6.075, 6.337], [2.578, 8.879, 5.4], [1.52, 6.485, 5.311], [8.101, 0.973, 5.812], [6.027, 9.808, 12.325], [2.213, 8.895, 11.138], [9.904, 7.961, 11.31], [0.916, 8.215, 11.886], [3.565, 8.89, 7.829], [4.25, 2.17, 5.917], [1.605, 10.162, 13.722], [7.91, 1.333, 11.863], [6.268, 5.197, 22.261], [6.328, 7.318, 18.31], [3.556, 5.434, 22.361], [-0.072, 5.039, 18.194], [8.875, 10.021, 17.928], [1.954, 9.154, 16.375], [-0.003, 4.876, 16.192], [3.673, 1.532, 22.4], [7.58, 0.083, 22.403], [-0.212, 2.095, 16.808], [3.713, 1.452, 18.055], [8.989, 6.5, 15.681], [1.372, 3.536, 18.763], [6.338, 7.125, 21.574], [0.774, 3.39, 20.791], [4.635, 7.147, 22.794], [9.854, 3.315, 22.38], [7.895, 8.175, 15.91], [7.472, 1.607, 17.136], [9.712, 3.234, 15.133], [5.726, 9.868, 16.377], [1.72, 8.396, 14.659], [7.662, 1.337, 20.009], [6.943, 5.334, 16.449], [8.931, 8.905, 22.196], [8.536, 4.923, 14.474], [1.788, 1.877, 17.607], [3.368, 7.254, 14.625], [8.955, 1.448, 18.364], [7.397, 7.883, 22.967], [7.684, 6.007, 20.43], [8.547, 4.934, 21.954], [5.064, 1.781, 20.967], [2.142, 1.51, 13.866], [2.087, 1.941, 21.318], [4.267, 5.222, 20.546], [1.263, 0.396, 18.712], [1.702, 4.847, 21.798], [2.351, -0.176, 22.56], [7.856, 8.838, 20.485], [5.758, 3.703, 20.812], [1.228, 6.374, 19.1], [2.632, 9.286, 20.296], [5.434, 2.641, 15.95], [9.63, 6.594, 22.44], [3.546, 8.761, 22.03], [4.21, 6.236, 13.237], [6.627, 4.018, 15.05], [4.004, 3.482, 22.875], [4.864, -0.158, 22.52], [7.392, 3.122, 21.859], [5.23, 4.73, 13.886], [9.046, 6.485, 17.764], [7.11, 9.031, 17.618], [8.766, 3.888, 18.395], [8.758, 1.626, 21.737], [-0.031, 7.496, 14.8], [-0.421, 0.177, 22.348], [3.508, 8.893, 12.104], [5.672, 1.908, 17.83], [6.2, -0.058, 20.894], [7.327, 5.539, 18.395], [6.011, 3.748, 18.83], [2.25, 7.175, 22.256], [1.06, 0.045, 20.827], [7.902, 2.45, 14.608], [0.666, 6.652, 21.049], [5.171, 8.596, 20.627], [-0.333, 1.711, 20.204], [-0.516, 4.963, 20.378], [0.208, 8.621, 21.163], [5.866, -0.036, 18.807], [2.424, 1.777, 15.707], [3.617, 9.369, 18.144], [3.45, 5.532, 18.242], [0.383, 4.449, 11.954], [5.766, 2.917, 11.691], [6.223, 0.541, 14.394], [0.442, 2.52, 13.854], [9.622, 10.051, 15.503]]}, "run_times": ["melt and quench of 2 cells with the learned potential PET-MAD, 64 runs (152 atoms): 2,760 to 8,044 s each on 4 vCPUs (AMD EPYC).", "r²SCAN relaxation, 127 runs (152 atoms): 263 to 1,882 s each on 16 vCPUs (AMD EPYC, Intel Xeon).", "HSE06 single point, 4 runs (152 atoms): 665 to 1,235 s each on 16 vCPUs (AMD EPYC, Intel Xeon)."]}